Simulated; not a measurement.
{"formula": "AgIrTe4", "space_group": "P2/m", "property": "Mössbauer parameters", "of": {"nucleus": "193Ir"}, "method": {"name": "r²SCAN+rVV10", "program": "dft", "known_error": "These runs use's own PAW data, which differ from the ground state's."}, "notes": ["Spin–orbit coupling is left out, which can move the gradients at and beside Ir and Te. In our tests it moved some heavy elements' by next to nothing, and Bi's in Bi₂Se₃ by over half."], "values": {"sites": {"Ir": {"isomer_shift_mm_per_s": -0.72, "quadrupole_splitting_mm_per_s": 1.23, "Vzz_1e21_V_per_m2": 7.94, "asymmetry": 0.13, "Vzz_axis": "at 73° to its shortest bond (to Te)"}}}, "structure": {"cell": {"a": 5.256, "b": 4.063, "c": 7.424, "beta": 91.71}, "sites": [["Ag", "1a", 0, 0, 0], ["Ir", "1f", 0, 0.5, 0.5], ["Te", "2m", 0.2794, 0, 0.3806], ["Te", "2n", 0.2357, 0.5, 0.8207]], "relaxed_in": "r²SCAN+rVV10", "starting_structure": "a calculated one from the Alexandria database"}, "ground_state": {"method": "r²SCAN+rVV10", "program": "dft", "energy_above_hull_meV_per_atom": 29, "magnetic_order": "none"}, "notes_on_the_results": {"notes": ["The parameters are for atoms at rest. Velocities are for the γ ray of 73 keV. The splitting has the sign of eQVzz, for the ground level's tabulated quadrupole moment Q of +751 mb (Stone, IAEA, INDC(NDS)-0833, 2021).", "By Löwdin's projections in the DFT code, Ir's d orbitals hold 8.11 electrons, and dxy + dx²−y² − (dxz + dyz)/2 − dz² is −0.02, with z along the axis of Vzz. These counts move charge from anions to cations, so they compare only between sites with like neighbours, and to about 0.03 electron. A positive imbalance makes Vzz more positive, but uneven p orbitals, which aren't counted, often outweigh it.", "The isomer shift is against Ir metal, from the density at the nucleus by a straight line that is fitted to the measured shifts of 7 sites. So few sites make the known error itself unsure, and five of them are complex ions, which we calculated in salts of our own choice."]}, "run_times": {"this_property": ["r²SCAN+rVV10 single point with electric field gradients (6 atoms, 2,464 k-points): 24 s on 16 vCPUs (Intel Xeon).", "r²SCAN+rVV10 single point with electric field gradients on a coarser k-mesh as a check (6 atoms, 1,188 k-points): 1.7 min on 4 vCPUs (Intel Xeon).", "r²SCAN+rVV10 single point (6 atoms, 560 k-points): 13 s on 16 vCPUs (AMD EPYC).", "Together these used 17 vCPU-minutes."]}}